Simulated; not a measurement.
{"formula": "HfSnSe3", "space_group": "P2_1/m", "property": "refractive index and optical absorption", "method": {"name": "r²SCAN+rVV10 by independent particles, moved to HSE06's gap, without excitons, local fields, phonons or spin–orbit coupling", "program": "dft", "known_error": "In our tests on 54 crystals with direct gaps over 1.2 eV, it missed the refractive index measured below the gap by 3% on average, while Abbe numbers were about a quarter too high, and absorption near the edge was often only half the measured."}, "notes": ["Local fields would lower the index and the absorption most for light polarised perpendicular to its layers. In our tests on four layered semiconductors, that index less the one within the layers was 0.2 to 0.6 too high, so a large birefringence may be half the real one, and a small one many times too small or of the wrong sign.", "Coordinates of k are in the reciprocal axes of the conventional cell."], "caution": "The crystal's structure or ground state is in some doubt; see the notes after the results.", "structure": {"cell": {"a": 7.398, "b": 3.824, "c": 9.493, "beta": 92.27}, "sites": [["Hf", "2e", 0.0688, 0.25, 0.1846], ["Sn", "2e", 0.4495, 0.25, 0.8005], ["Se", "2e", 0.0857, 0.25, 0.6723], ["Se", "2e", 0.3713, 0.25, 0.3446], ["Se", "2e", 0.7909, 0.25, 0.9845]], "relaxed_in": "r²SCAN+rVV10", "starting_structure": "a calculated one from the Alexandria database"}, "values": {"refractive_index_at_long_wavelengths": 3.46, "electronic_permittivity": 12.0, "refractive_index_at_589_nm": 4.22, "refractive_index_at_589_nm_by_polarisation": {"at 6° from c": 3.15, "along b": 4.26, "nearly perpendicular to the bc plane": 5.08}, "birefringence_at_long_wavelengths": 0.854, "birefringence_at_589_nm": 1.93, "abbe_number": null, "onset_of_direct_absorption_at_1_per_μm_eV": 0.56, "onset_above_band_gap_eV": 0.21, "onset_of_direct_absorption_at_10_per_μm_eV": 1.86, "direct_absorption_at_589_nm_per_μm": 23, "efficiency_of_an_ideal_solar_cell_0.5_μm_thick_by_direct_absorption_percent": 6.1}, "ground_state": {"method": "r²SCAN+rVV10", "program": "dft", "energy_above_hull_meV_per_atom": 81, "magnetic_order": "none"}, "notes_on_the_results": {"notes": ["Every transition is moved up by 0.18 eV, which makes the least direct gap 0.55 eV, as in HSE06. The band gap in HSE06 is 0.35 eV, and without phonons nothing is absorbed between the two.", "The transition across r²SCAN+rVV10's least direct gap, at a point near k = (0.4, 0, −0.07), is weak: its Kane energy 2|p|²/m is 0.40 eV, as a mean over polarisations. The first transition at that point whose mean Kane energy is 1 eV or more lies 1.49 eV higher.", "Some polarisation reaches 1 per μm at 0.55 eV, and at 1.55 eV all of them do, a spread of 1.00 eV. The first polarisation lies along a and the last at 33° from a, 35° apart.", "Up to 8 eV, the mean ε₂, smoothed by 0.1 eV, has peaks of 2.0 at 0.7 eV, 12 at 2.3 eV and 12 at 4.2 eV.", "Light of 589 nm lies above the direct gap, so the index there is the real part of a complex one, which we haven't tested and which can change fast with the wavelength. The mean index doesn't rise from 656 nm to 486, where it is 4.40 and 3.30, so it has no Abbe number.", "Sunlight (AM1.5G) offers 67.9 mA/cm² above the band gap of 0.35 eV, of which a film 500 nm thick on a mirror, with no reflection at its front, absorbs 59.6 by direct transitions. With only the radiative loss of a perfect absorber with that gap, a film's efficiency would be 6.1%.", "The onsets share the error of HSE06's gap. In our tests on 27 semiconductors to which it gave under 1 eV, HSE06 missed the measured gap by 0.2 eV on average.", "The remaining notes are on the crystal's structure and ground state.", "Another structure of this formula, one built by analogy with a form of HfSnS₃, in space group Pnma, lies 80 meV per atom below the crystal.", "In r²SCAN+rVV10, a gap as narrow as this crystal's is often half the real one, or less."]}, "run_times": {"this_property": ["HSE06 single point with band energies, 2 runs (10 atoms, 72 k-points): 35 s (bands at 5 k-points) and 70 s (bands at 7 k-points) on 16 vCPUs.", "r²SCAN+rVV10 single point with independent-particle optics (10 atoms, 120 k-points, 60-point k-mesh for the optics, 147 bands, k·p interpolation between the k-points): 1.8 min on 4 vCPUs (Intel Xeon).", "r²SCAN+rVV10 single point with independent-particle optics (10 atoms, 120 k-points, 1 k-point for the optics, 24 empty bands): 72 s on 4 vCPUs (Intel Xeon).", "Together these used 40 vCPU-minutes."]}}